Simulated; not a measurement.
{"material": "NiSb on CdSe(000-1)", "family": "semiconductors under one contact", "design": {"semiconductor": "CdSe", "face": "(000-1)", "contact": "NiSb"}, "name": "NiSb on CdSe(000-1)", "semiconductor": "CdSe", "semiconductor_face": "(000-1)", "contact": "NiSb", "contact_structure": "NiAs type", "contact_space_group": "P6_3/mmc", "spin": "none, so any magnetic order is left out", "terminating_element": null, "segregated_element": null, "method": "Periodic cells of alternating semiconductor and contact, each with two interfaces and its own orientation of the contact, which takes the strain. The learned potential PET-MAD chose each cell's endings and arrangement. Our DFT code then relaxed all but the semiconductor's middle in r²SCAN (PAW, 480 eV). A barrier joins r²SCAN's Fermi level to the bulk's HSE06 band edges through the electrostatic potential in that middle, with spin–orbit coupling in the valence edge. It is the named face's, and the interface energy is the mean of that face's and the opposite one's. The interface energy is against the bulk semiconductor and the strained contact, whose strain energy is the learned potential's, at the chemical potentials given, which are in the middle of any range that is left free, and against the pure element for any added atoms. That with no reservoir has each cell at the potentials that favour it least, of those that the two crystals allow. A relaxation has settled once its forces are under 0.12 eV/Å and the next step promises under 0.03 eV, or once they are under 0.35 eV/Å and two steps have gained under 0.03 eV.", "check_against_measurements": {"summary": "The calculated electron barriers were compared with 84 published values, for cleanly laid metals and a few silicides on 16 semiconductors, and their difference between two semiconductors under one contact was 0.42 eV off (root mean square), or 0.38 eV without two partly finished cases. Diamond, SiC, GaN and ZnO were then set aside, as their barriers had been 0.6 to 1.2 eV off in separate checks of changing the contact, and on the other eleven it was 0.30 eV off, against 0.58 eV for predicting none, with barriers that were 0.16 eV too low on average, and nearly 0.4 eV on ZnS, ZnTe and CdTe. The difference between two contacts on one III–V crystal was worse than predicting none, and so was that between two nitrides or other such compounds on Si or Ge. On Ge, counting a later comparison, six of the seven contacts that were calculated under 0.35 eV measure 0.49 to 0.60. The ordered alloys, InAs, GaSb, AlSb, AlP, BP, BAs, BeTe, CdSe, the polar faces of CdS, compound contacts on any of these but Si and Ge, hole barriers, interface energies and the effect of changing the face are unchecked.", "properties": {"electron barrier": {"bar": "missed, with an error in a change of 0.42 eV, against a bar of 0.40 and 1.50 for predicting no change, once two partly finished cases are counted", "least_change_taken_as_resolved": "0.45 eV"}}, "failed": {"a barrier's change between two contacts on one III–V crystal": "an error in a change of 0.22 eV, against a bar of 0.40 and 0.17 for predicting no change", "a barrier's change between two nitrides or other such compounds on Si or Ge": "an error in a change of 0.36 eV, against a bar of 0.40 and 0.26 for predicting no change"}}, "notes": ["on this polar face the barrier is rough, as the potential's slope in the semiconductor's middle is followed in a straight line to the face", "every interface is clean and at 0 K; the search lets the outer 3 to 4 Å of each crystal mix, which for a reactive metal can take up most or all of the contact, as that may be only 11 Å thick", "the search is short and can miss the lowest arrangement, and the barriers have no image lowering or band bending", "the k-mesh is shifted to leave out the zone's centre, so states at a band's very edge aren't sampled; a negative barrier means that the Fermi level lies in the band, and its size is rough", "VASP supplied the band edges' small steps from the k-mesh to the true extrema, and the spin–orbit shift", "the search could add or remove outer atoms, so the element that meets the contact needn't be the one that usually ends this face"], "caution": "Some of these results are doubtful; see the notes after them.", "electron_barrier_eV": 0.39, "hole_barrier_eV": 1.03, "hse06_band_gap_eV": 1.41, "interface_energy_J_per_m2": 0.72, "interface_energy_with_no_reservoir_J_per_m2": 1.03, "values_are": "means over the cells", "cells_without_a_result": 0, "barrier_standard_error_eV": 0.11, "barrier_standard_error_is": "from these cells' scatter", "chemical_potentials_against_the_elements_eV": {"Cd": -0.76, "Se": -0.76, "Ni": -0.25, "Sb": -0.25}, "cells": [{"contact_face": "(10-11)", "contact_strains_percent": [2.4, -0.9], "area_angstrom2": 98.1, "formula": "Cd48Ni36Sb40Se48", "electron_barrier_eV": 0.17, "hole_barrier_eV": 1.24, "interface_energy_J_per_m2": 0.75, "rough_electron_barrier_at_the_opposite_face_eV": 0.33, "k_mesh": [4, 2, 1], "largest_force_eV_per_angstrom": 0.054, "relaxation_settled": true, "thickest_mixed_layer_angstrom": 0.0, "contact_atoms": 76, "contact_atoms_over_3.6_angstrom_from_the_semiconductors": 56, "structure_from_the_learned_potential": {"lattice_angstrom": [[-4.346, 7.528, 0.0], [-8.692, -7.528, 0.0], [2.108, -1.408, 42.333]], "species": ["Sb", "Sb", "Sb", "Sb", "Ni", "Ni", "Ni", "Ni", "Sb", "Sb", "Sb", "Sb", "Ni", "Ni", "Ni", "Ni", "Ni", "Sb", "Ni", "Sb", "Sb", "Sb", "Ni", "Ni", "Sb", "Sb", "Sb", "Sb", "Cd", "Cd", "Cd", "Cd", "Cd", "Cd", "Se", "Se", "Se", "Se", "Se", "Se", "Cd", "Cd", "Cd", "Cd", "Cd", "Cd", "Se", "Se", "Se", "Se", "Se", "Se", "Cd", "Cd", "Cd", "Cd", "Cd", "Cd", "Se", "Se", "Se", "Se", "Se", "Se", "Cd", "Cd", "Cd", "Cd", "Cd", "Cd", "Se", "Se", "Se", "Se", "Se", "Se", "Cd", "Cd", "Cd", "Cd", "Cd", "Cd", "Se", "Se", "Se", "Se", "Se", "Se", "Cd", "Cd", "Cd", "Cd", "Cd", "Cd", "Se", "Se", "Se", "Se", "Se", "Se", "Cd", "Cd", "Cd", "Cd", "Cd", "Cd", "Se", "Se", "Se", "Se", "Se", "Se", "Cd", "Cd", "Cd", "Cd", "Cd", "Cd", "Se", "Se", "Se", "Se", "Se", "Se", "Sb", "Sb", "Ni", "Sb", "Ni", "Sb", "Ni", "Sb", "Sb", "Sb", "Sb", "Ni", "Ni", "Ni", "Ni", "Ni", "Sb", "Sb", "Sb", "Ni", "Ni", "Sb", "Ni", "Ni", "Sb", "Sb", "Sb", "Sb", "Ni", "Ni", "Ni", "Ni", "Sb", "Sb", "Sb", "Sb", "Ni", "Ni", "Ni", "Ni", "Sb", "Sb", "Sb", "Sb", "Ni", "Ni", "Ni", "Ni"], "cartesian_positions_angstrom": [[-7.194, -1.985, -18.59], [-8.302, -5.766, -18.579], [-6.118, 1.761, -18.545], [-5.046, 5.526, -18.551], [-6.09, -4.409, -18.378], [-11.518, -0.63, -18.387], [-5.0, -0.636, -18.338], [-3.918, 3.142, -18.374], [-10.424, -3.024, -18.22], [-9.344, 0.738, -18.176], [-3.911, -3.017, -18.16], [-2.825, 0.749, -18.156], [-8.149, -3.719, -16.981], [-0.531, 0.004, -16.935], [-5.98, 3.764, -16.902], [-7.083, 0.031, -16.905], [-10.302, -3.097, -15.76], [-5.869, -4.417, -15.784], [-9.307, 0.737, -15.681], [-11.33, -0.778, -15.777], [-4.771, -0.674, -15.739], [-3.697, 3.016, -15.771], [-3.769, -3.022, -15.661], [-2.646, 0.698, -15.663], [-8.24, -1.655, -15.36], [-9.23, -5.435, -15.327], [-7.15, 2.102, -15.285], [-5.977, 5.855, -15.247], [-10.786, 1.185, -13.285], [-4.381, -2.6, -13.086], [-2.221, 1.167, -12.95], [-4.434, 5.125, -12.794], [-8.666, -2.509, -12.63], [-6.487, 1.317, -12.589], [-6.493, -3.883, -12.044], [-2.249, 3.76, -12.048], [-4.356, -0.093, -11.98], [-8.604, -7.41, -11.991], [-8.728, 0.048, -11.902], [-6.567, 3.85, -11.826], [-2.186, 3.762, -9.36], [-6.51, -3.788, -9.361], [-13.021, 0.018, -9.323], [-4.322, -0.01, -9.301], [-8.706, -0.001, -9.237], [-6.522, 3.787, -9.176], [-10.871, 1.266, -8.401], [-4.384, -2.507, -8.407], [-8.69, -2.538, -8.447], [-6.504, 1.245, -8.416], [-4.322, 5.044, -8.416], [-2.165, 1.262, -8.436], [-10.865, 1.255, -5.757], [-4.346, -2.509, -5.757], [-8.692, -2.509, -5.757], [-6.519, 1.255, -5.757], [-4.346, 5.018, -5.757], [-2.173, 1.255, -5.757], [-8.692, 0.0, -4.877], [-6.519, 3.764, -4.877], [-6.519, -3.764, -4.877], [-4.346, 0.0, -4.877], [-10.865, -3.764, -4.877], [0.0, 0.0, -4.877], [-8.692, 0.0, -2.212], [-6.519, 3.764, -2.212], [-6.519, -3.764, -2.212], [-4.346, 0.0, -2.212], [-10.865, -3.764, -2.212], [0.0, 0.0, -2.212], [-10.865, 1.255, -1.332], [-4.346, -2.509, -1.332], [-8.692, -2.509, -1.332], [-6.519, 1.255, -1.332], [-4.346, 5.018, -1.332], [-2.173, 1.255, -1.332], [-10.865, 1.255, 1.332], [-4.346, -2.509, 1.332], [-8.692, -2.509, 1.332], [-6.519, 1.255, 1.332], [-4.346, 5.018, 1.332], [-2.173, 1.255, 1.332], [-8.692, 0.0, 2.212], [-6.519, 3.764, 2.212], [-6.519, -3.764, 2.212], [-4.346, 0.0, 2.212], [-10.865, -3.764, 2.212], [0.0, 0.0, 2.212], [-8.692, 0.0, 4.877], [-6.519, 3.764, 4.877], [-6.519, -3.764, 4.877], [-4.346, 0.0, 4.877], [-10.865, -3.764, 4.877], [0.0, 0.0, 4.877], [-10.865, 1.255, 5.757], [-4.346, -2.509, 5.757], [-8.692, -2.509, 5.757], [-6.519, 1.255, 5.757], [-4.346, 5.018, 5.757], [-2.173, 1.255, 5.757], [-10.86, 1.266, 8.393], [-4.375, -2.426, 8.437], [-8.677, -2.567, 8.387], [-6.411, 1.229, 8.41], [-4.353, 5.019, 8.406], [-2.264, 1.195, 8.419], [-8.656, -0.019, 9.143], [-10.868, -3.789, 9.217], [-8.703, -7.515, 9.22], [-6.544, 3.764, 9.223], [-6.519, -3.781, 9.337], [-4.352, 0.01, 9.605], [-8.604, -0.025, 11.729], [-10.824, -3.654, 11.832], [-4.365, 7.396, 11.839], [-6.509, 3.787, 11.846], [-6.649, -3.865, 11.989], [-4.344, 0.22, 12.43], [-4.443, -2.559, 12.74], [-4.347, 4.968, 12.79], [-10.83, 1.085, 12.766], [-1.882, 1.425, 12.928], [-8.689, -2.421, 12.905], [-6.761, 1.386, 13.002], [-9.857, 0.265, 15.235], [-4.353, -3.517, 15.294], [-7.598, 1.557, 15.324], [-2.432, 3.969, 15.336], [-8.87, -2.19, 15.333], [-3.533, 0.118, 15.381], [-1.356, 1.59, 15.37], [-4.62, 6.795, 15.744], [-7.908, -4.567, 15.736], [-6.687, -0.842, 15.787], [-5.61, 3.106, 15.838], [-6.671, 5.409, 15.813], [-9.943, 2.259, 16.761], [-11.043, -1.454, 16.774], [-3.417, 2.209, 16.934], [-4.505, -1.599, 17.02], [-7.617, 1.52, 17.95], [-8.732, -2.244, 17.924], [-1.113, 1.5, 17.964], [-7.673, -4.637, 18.285], [-4.39, 6.666, 18.324], [-6.567, 5.277, 18.255], [-6.574, -0.876, 18.332], [-5.47, 2.899, 18.385], [-3.25, 4.283, 18.5], [-10.87, 0.518, 18.496], [-4.36, 0.481, 18.572], [-5.47, -3.331, 18.577], [-2.102, -0.193, 19.778], [-7.547, 3.497, 19.786], [-9.731, -3.96, 19.687], [-8.644, -0.211, 19.675], [-5.262, 2.804, 20.924], [-6.38, -0.942, 20.883], [-4.182, 6.578, 20.893], [-7.475, -4.71, 20.863], [-4.168, 0.408, 21.18], [-5.266, -3.352, 21.149], [-3.074, 4.189, 21.149], [-10.687, 0.427, 21.117], [-1.985, 1.82, 21.377], [-3.085, -1.97, 21.418], [-9.591, -1.956, 21.354], [-8.51, 1.769, 21.382], [-5.158, 4.836, 22.534], [-6.243, 1.066, 22.543], [-8.419, -6.465, 22.518], [-7.339, -2.684, 22.508]]}, "structure_relaxed_in_r2scan": {"lattice_angstrom": [[-4.346, 7.528, 0.0], [-8.692, -7.528, 0.0], [2.079, -1.39, 42.366]], "species": ["Sb", "Sb", "Sb", "Sb", "Ni", "Ni", "Ni", "Ni", "Sb", "Sb", "Sb", "Sb", "Ni", "Ni", "Ni", "Ni", "Ni", "Sb", "Ni", "Sb", "Sb", "Sb", "Ni", "Ni", "Sb", "Sb", "Sb", "Sb", "Cd", "Cd", "Cd", "Cd", "Cd", "Cd", "Se", "Se", "Se", "Se", "Se", "Se", "Cd", "Cd", "Cd", "Cd", "Cd", "Cd", "Se", "Se", "Se", "Se", "Se", "Se", "Cd", "Cd", "Cd", "Cd", "Cd", "Cd", "Se", "Se", "Se", "Se", "Se", "Se", "Cd", "Cd", "Cd", "Cd", "Cd", "Cd", "Se", "Se", "Se", "Se", "Se", "Se", "Cd", "Cd", "Cd", "Cd", "Cd", "Cd", "Se", "Se", "Se", "Se", "Se", "Se", "Cd", "Cd", "Cd", "Cd", "Cd", "Cd", "Se", "Se", "Se", "Se", "Se", "Se", "Cd", "Cd", "Cd", "Cd", "Cd", "Cd", "Se", "Se", "Se", "Se", "Se", "Se", "Cd", "Cd", "Cd", "Cd", "Cd", "Cd", "Se", "Se", "Se", "Se", "Se", "Se", "Sb", "Sb", "Ni", "Sb", "Ni", "Sb", "Ni", "Sb", "Sb", "Sb", "Sb", "Ni", "Ni", "Ni", "Ni", "Ni", "Sb", "Sb", "Sb", "Ni", "Ni", "Sb", "Ni", "Ni", "Sb", "Sb", "Sb", "Sb", "Ni", "Ni", "Ni", "Ni", "Sb", "Sb", "Sb", "Sb", "Ni", "Ni", "Ni", "Ni", "Sb", "Sb", "Sb", "Sb", "Ni", "Ni", "Ni", "Ni"], "cartesian_positions_angstrom": [[-7.169, -1.986, -18.608], [-8.286, -5.766, -18.6], [-6.092, 1.764, -18.556], [-5.034, 5.525, -18.563], [-6.076, -4.414, -18.399], [-11.508, -0.631, -18.404], [-4.979, -0.638, -18.366], [-3.897, 3.136, -18.373], [-10.409, -3.026, -18.257], [-9.334, 0.741, -18.205], [-3.902, -3.016, -18.192], [-2.806, 0.742, -18.191], [-8.146, -3.702, -17.012], [-0.536, 0.024, -16.966], [-5.996, 3.784, -16.932], [-7.083, 0.046, -16.935], [-10.341, -3.1, -15.819], [-5.906, -4.415, -15.776], [-9.33, 0.729, -15.723], [-11.388, -0.777, -15.752], [-4.82, -0.661, -15.749], [-3.779, 3.045, -15.716], [-3.807, -3.004, -15.699], [-2.691, 0.723, -15.702], [-8.277, -1.643, -15.403], [-9.277, -5.41, -15.385], [-7.188, 2.131, -15.32], [-6.017, 5.886, -15.279], [-10.749, 1.172, -13.257], [-4.354, -2.592, -13.096], [-2.22, 1.167, -12.986], [-4.422, 5.131, -12.811], [-8.677, -2.534, -12.645], [-6.487, 1.326, -12.607], [-6.483, -3.875, -12.046], [-2.253, 3.755, -12.022], [-4.352, -0.08, -11.976], [-8.603, -7.401, -11.99], [-8.708, 0.03, -11.889], [-6.554, 3.855, -11.82], [-2.192, 3.763, -9.349], [-6.513, -3.783, -9.372], [-13.023, 0.026, -9.332], [-4.326, -0.007, -9.304], [-8.712, 0.003, -9.234], [-6.526, 3.793, -9.176], [-10.872, 1.274, -8.4], [-4.388, -2.503, -8.404], [-8.69, -2.536, -8.441], [-6.505, 1.25, -8.412], [-4.325, 5.053, -8.412], [-2.166, 1.263, -8.428], [-10.865, 1.255, -5.757], [-4.346, -2.509, -5.757], [-8.692, -2.509, -5.757], [-6.519, 1.255, -5.757], [-4.346, 5.018, -5.757], [-2.173, 1.255, -5.757], [-8.692, 0.0, -4.877], [-6.519, 3.764, -4.877], [-6.519, -3.764, -4.877], [-4.346, 0.0, -4.877], [-10.865, -3.764, -4.877], [0.0, 0.0, -4.877], [-8.692, 0.0, -2.212], [-6.519, 3.764, -2.212], [-6.519, -3.764, -2.212], [-4.346, 0.0, -2.212], [-10.865, -3.764, -2.212], [0.0, 0.0, -2.212], [-10.865, 1.255, -1.332], [-4.346, -2.509, -1.332], [-8.692, -2.509, -1.332], [-6.519, 1.255, -1.332], [-4.346, 5.018, -1.332], [-2.173, 1.255, -1.332], [-10.865, 1.255, 1.332], [-4.346, -2.509, 1.332], [-8.692, -2.509, 1.332], [-6.519, 1.255, 1.332], [-4.346, 5.018, 1.332], [-2.173, 1.255, 1.332], [-8.692, 0.0, 2.212], [-6.519, 3.764, 2.212], [-6.519, -3.764, 2.212], [-4.346, 0.0, 2.212], [-10.865, -3.764, 2.212], [0.0, 0.0, 2.212], [-8.692, 0.0, 4.877], [-6.519, 3.764, 4.877], [-6.519, -3.764, 4.877], [-4.346, 0.0, 4.877], [-10.865, -3.764, 4.877], [0.0, 0.0, 4.877], [-10.865, 1.255, 5.757], [-4.346, -2.509, 5.757], [-8.692, -2.509, 5.757], [-6.519, 1.255, 5.757], [-4.346, 5.018, 5.757], [-2.173, 1.255, 5.757], [-10.862, 1.26, 8.401], [-4.382, -2.427, 8.446], [-8.682, -2.576, 8.389], [-6.415, 1.221, 8.414], [-4.356, 5.012, 8.419], [-2.268, 1.189, 8.425], [-8.657, -0.031, 9.134], [-10.869, -3.799, 9.208], [-8.71, -7.519, 9.199], [-6.558, 3.752, 9.197], [-6.523, -3.784, 9.316], [-4.358, 0.006, 9.591], [-8.616, -0.035, 11.729], [-10.838, -3.672, 11.838], [-4.371, 7.404, 11.837], [-6.546, 3.759, 11.833], [-6.673, -3.868, 11.982], [-4.347, 0.208, 12.439], [-4.46, -2.573, 12.706], [-4.377, 4.954, 12.694], [-10.838, 1.084, 12.72], [-1.892, 1.411, 12.938], [-8.707, -2.43, 12.909], [-6.771, 1.369, 13.012], [-9.883, 0.243, 15.245], [-4.346, -3.514, 15.294], [-7.628, 1.573, 15.361], [-2.416, 3.972, 15.328], [-8.859, -2.191, 15.375], [-3.507, 0.127, 15.399], [-1.338, 1.584, 15.423], [-4.563, 6.775, 15.744], [-7.866, -4.59, 15.715], [-6.686, -0.85, 15.774], [-5.583, 3.098, 15.818], [-6.643, 5.407, 15.803], [-9.907, 2.255, 16.787], [-11.003, -1.484, 16.835], [-3.397, 2.219, 16.946], [-4.497, -1.59, 17.01], [-7.609, 1.526, 17.963], [-8.717, -2.248, 17.945], [-1.107, 1.51, 17.988], [-7.654, -4.641, 18.293], [-4.387, 6.676, 18.349], [-6.559, 5.287, 18.237], [-6.561, -0.871, 18.335], [-5.461, 2.918, 18.384], [-3.245, 4.289, 18.504], [-10.856, 0.513, 18.495], [-4.354, 0.491, 18.567], [-5.46, -3.318, 18.569], [-2.105, -0.17, 19.774], [-7.552, 3.508, 19.782], [-9.721, -3.948, 19.687], [-8.638, -0.204, 19.684], [-5.264, 2.812, 20.923], [-6.38, -0.939, 20.887], [-4.187, 6.587, 20.9], [-7.48, -4.702, 20.868], [-4.165, 0.417, 21.187], [-5.265, -3.345, 21.142], [-3.069, 4.198, 21.153], [-10.687, 0.44, 21.11], [-1.979, 1.831, 21.389], [-3.075, -1.961, 21.414], [-9.586, -1.945, 21.366], [-8.506, 1.777, 21.391], [-5.162, 4.837, 22.522], [-6.245, 1.076, 22.536], [-8.427, -6.459, 22.509], [-7.339, -2.672, 22.509]]}}, {"contact_face": "(0001)", "contact_strains_percent": [-4.2, -4.2], "area_angstrom2": 49.1, "formula": "Cd21Ni21Sb20Se25", "electron_barrier_eV": 0.48, "hole_barrier_eV": 0.94, "interface_energy_J_per_m2": 0.61, "rough_electron_barrier_at_the_opposite_face_eV": 0.1, "k_mesh": [4, 4, 1], "largest_force_eV_per_angstrom": 0.044, "relaxation_settled": true, "thickest_mixed_layer_angstrom": 0.0, "contact_atoms": 41, "contact_atoms_over_3.6_angstrom_from_the_semiconductors": 28, "structure_from_the_learned_potential": {"lattice_angstrom": [[6.519, 3.764, 0.0], [-6.519, 3.764, 0.0], [-3.27, 0.632, 40.8]], "species": ["Ni", "Ni", "Ni", "Ni", "Sb", "Sb", "Sb", "Sb", "Ni", "Ni", "Ni", "Ni", "Se", "Se", "Se", "Se", "Cd", "Cd", "Cd", "Se", "Se", "Se", "Cd", "Cd", "Cd", "Se", "Se", "Se", "Cd", "Cd", "Cd", "Se", "Se", "Se", "Cd", "Cd", "Cd", "Se", "Se", "Se", "Cd", "Cd", "Cd", "Se", "Se", "Se", "Cd", "Cd", "Cd", "Se", "Se", "Se", "Cd", "Cd", "Cd", "Se", "Se", "Se", "Ni", "Sb", "Sb", "Sb", "Sb", "Ni", "Ni", "Ni", "Ni", "Sb", "Sb", "Sb", "Sb", "Ni", "Ni", "Ni", "Ni", "Sb", "Sb", "Sb", "Sb", "Ni", "Ni", "Ni", "Ni", "Sb", "Sb", "Sb", "Sb"], "cartesian_positions_angstrom": [[-3.26, 4.362, -15.64], [3.246, 4.362, -15.642], [-0.006, 2.482, -15.639], [-0.007, 6.256, -15.64], [1.074, 0.593, -14.289], [4.339, 2.484, -14.294], [-2.185, 2.493, -14.29], [1.09, 4.364, -14.291], [-3.298, 4.372, -12.936], [-0.007, 2.484, -12.937], [3.272, 4.391, -12.937], [0.005, 6.217, -12.937], [-1.159, 4.317, -11.854], [2.158, 2.57, -11.854], [-1.013, 0.566, -11.854], [-4.352, 2.484, -11.83], [-2.143, 3.777, -9.304], [-0.028, 0.017, -9.309], [2.172, 3.728, -9.31], [2.174, 1.209, -8.429], [-2.214, 1.273, -8.43], [0.038, 5.042, -8.429], [2.173, 1.255, -5.757], [-2.173, 1.255, -5.757], [0.0, 5.018, -5.757], [-2.173, 3.764, -4.877], [0.0, 0.0, -4.877], [2.173, 3.764, -4.877], [-2.173, 3.764, -2.212], [0.0, 0.0, -2.212], [2.173, 3.764, -2.212], [2.173, 1.255, -1.332], [-2.173, 1.255, -1.332], [0.0, 5.018, -1.332], [2.173, 1.255, 1.332], [-2.173, 1.255, 1.332], [0.0, 5.018, 1.332], [-2.173, 3.764, 2.212], [0.0, 0.0, 2.212], [2.173, 3.764, 2.212], [-2.173, 3.764, 4.877], [0.0, 0.0, 4.877], [2.173, 3.764, 4.877], [2.173, 1.255, 5.757], [-2.173, 1.255, 5.757], [0.0, 5.018, 5.757], [2.171, 1.248, 8.401], [-2.174, 1.249, 8.4], [-0.003, 5.013, 8.438], [2.19, 3.748, 9.298], [-0.004, 0.016, 9.301], [-2.194, 3.745, 9.3], [2.241, 3.636, 11.952], [0.046, 0.112, 11.957], [-2.318, 3.74, 11.957], [-0.009, 5.005, 12.502], [4.333, 5.004, 12.98], [-4.358, 5.005, 13.072], [-0.017, 4.999, 14.764], [1.078, 3.087, 15.81], [-5.435, 3.142, 15.816], [-2.221, 5.004, 15.812], [-2.193, 1.238, 15.853], [-0.008, 1.234, 17.114], [-3.283, 3.13, 17.113], [3.232, 3.109, 17.111], [-0.019, 4.998, 17.235], [-1.112, 6.891, 18.46], [2.167, 5.002, 18.461], [-4.364, 5.001, 18.491], [-1.111, 3.107, 18.462], [3.245, 3.125, 19.82], [-0.018, 5.0, 19.816], [-0.025, 1.235, 19.82], [-3.274, 3.112, 19.82], [-2.195, 5.0, 21.154], [1.069, 3.116, 21.153], [-5.45, 3.116, 21.154], [-2.19, 1.236, 21.165], [3.24, 3.12, 22.497], [-0.022, 4.997, 22.487], [-0.011, 1.234, 22.497], [-3.279, 3.12, 22.498], [-1.104, 6.88, 23.826], [2.148, 5.003, 23.827], [-4.358, 5.002, 23.83], [-1.104, 3.111, 23.826]]}, "structure_relaxed_in_r2scan": {"lattice_angstrom": [[6.519, 3.764, 0.0], [-6.519, 3.764, 0.0], [-3.26, 0.631, 40.803]], "species": ["Ni", "Ni", "Ni", "Ni", "Sb", "Sb", "Sb", "Sb", "Ni", "Ni", "Ni", "Ni", "Se", "Se", "Se", "Se", "Cd", "Cd", "Cd", "Se", "Se", "Se", "Cd", "Cd", "Cd", "Se", "Se", "Se", "Cd", "Cd", "Cd", "Se", "Se", "Se", "Cd", "Cd", "Cd", "Se", "Se", "Se", "Cd", "Cd", "Cd", "Se", "Se", "Se", "Cd", "Cd", "Cd", "Se", "Se", "Se", "Cd", "Cd", "Cd", "Se", "Se", "Se", "Ni", "Sb", "Sb", "Sb", "Sb", "Ni", "Ni", "Ni", "Ni", "Sb", "Sb", "Sb", "Sb", "Ni", "Ni", "Ni", "Ni", "Sb", "Sb", "Sb", "Sb", "Ni", "Ni", "Ni", "Ni", "Sb", "Sb", "Sb", "Sb"], "cartesian_positions_angstrom": [[-3.261, 4.373, -15.626], [3.255, 4.368, -15.614], [-0.008, 2.489, -15.618], [-0.009, 6.25, -15.619], [1.058, 0.592, -14.278], [4.335, 2.494, -14.276], [-2.188, 2.508, -14.277], [1.093, 4.358, -14.273], [-3.297, 4.388, -12.972], [-0.003, 2.479, -12.956], [3.278, 4.405, -12.956], [0.012, 6.213, -12.964], [-1.172, 4.308, -11.856], [2.154, 2.586, -11.848], [-1.012, 0.558, -11.857], [-4.351, 2.51, -11.833], [-2.153, 3.754, -9.332], [-0.009, 0.004, -9.333], [2.167, 3.734, -9.325], [2.18, 1.207, -8.42], [-2.205, 1.26, -8.422], [0.03, 5.033, -8.422], [2.173, 1.255, -5.757], [-2.173, 1.255, -5.757], [0.0, 5.018, -5.757], [-2.173, 3.764, -4.877], [0.0, 0.0, -4.877], [2.173, 3.764, -4.877], [-2.173, 3.764, -2.212], [0.0, 0.0, -2.212], [2.173, 3.764, -2.212], [2.173, 1.255, -1.332], [-2.173, 1.255, -1.332], [0.0, 5.018, -1.332], [2.173, 1.255, 1.332], [-2.173, 1.255, 1.332], [0.0, 5.018, 1.332], [-2.173, 3.764, 2.212], [0.0, 0.0, 2.212], [2.173, 3.764, 2.212], [-2.173, 3.764, 4.877], [0.0, 0.0, 4.877], [2.173, 3.764, 4.877], [2.173, 1.255, 5.757], [-2.173, 1.255, 5.757], [0.0, 5.018, 5.757], [2.17, 1.25, 8.407], [-2.175, 1.247, 8.411], [-0.0, 5.014, 8.44], [2.185, 3.747, 9.277], [-0.0, 0.01, 9.277], [-2.19, 3.749, 9.268], [2.248, 3.654, 11.946], [0.036, 0.101, 11.945], [-2.298, 3.727, 11.932], [-0.007, 5.005, 12.497], [4.342, 5.008, 12.912], [-4.345, 5.002, 13.008], [-0.035, 5.002, 14.766], [1.071, 3.097, 15.815], [-5.438, 3.135, 15.816], [-2.239, 5.007, 15.799], [-2.176, 1.24, 15.881], [0.013, 1.234, 17.172], [-3.29, 3.127, 17.176], [3.225, 3.114, 17.176], [-0.024, 5.001, 17.241], [-1.112, 6.901, 18.438], [2.162, 5.002, 18.457], [-4.367, 5.0, 18.509], [-1.112, 3.1, 18.438], [3.235, 3.133, 19.872], [-0.029, 4.999, 19.838], [-0.045, 1.235, 19.875], [-3.285, 3.106, 19.874], [-2.195, 5.001, 21.169], [1.058, 3.116, 21.175], [-5.461, 3.119, 21.176], [-2.201, 1.237, 21.193], [3.245, 3.121, 22.519], [-0.02, 4.998, 22.503], [-0.012, 1.234, 22.528], [-3.274, 3.12, 22.522], [-1.09, 6.875, 23.855], [2.164, 5.0, 23.852], [-4.346, 5.003, 23.848], [-1.09, 3.124, 23.853]]}}, {"contact_face": "(10-10)", "contact_strains_percent": [6.1, -4.2], "area_angstrom2": 81.8, "formula": "Cd35Ni27Sb28Se39", "electron_barrier_eV": 0.52, "hole_barrier_eV": 0.9, "interface_energy_J_per_m2": 0.8, "rough_electron_barrier_at_the_opposite_face_eV": 0.45, "depth_of_the_deepest_atom_whose_bonding_differs_from_the_bulks_angstrom": 3.4, "k_mesh": [4, 4, 1], "largest_force_eV_per_angstrom": 0.032, "relaxation_settled": true, "thickest_mixed_layer_angstrom": 0.0, "contact_atoms": 55, "contact_atoms_over_3.6_angstrom_from_the_semiconductors": 38, "structure_from_the_learned_potential": {"lattice_angstrom": [[6.519, 3.764, 0.0], [-8.692, 7.528, 0.0], [-6.143, 1.068, 38.254]], "species": ["Sb", "Sb", "Sb", "Sb", "Ni", "Ni", "Ni", "Ni", "Ni", "Ni", "Ni", "Ni", "Sb", "Sb", "Sb", "Sb", "Se", "Se", "Se", "Se", "Cd", "Cd", "Cd", "Cd", "Cd", "Se", "Se", "Se", "Se", "Se", "Cd", "Cd", "Cd", "Cd", "Cd", "Se", "Se", "Se", "Se", "Se", "Cd", "Cd", "Cd", "Cd", "Cd", "Se", "Se", "Se", "Se", "Se", "Cd", "Cd", "Cd", "Cd", "Cd", "Se", "Se", "Se", "Se", "Se", "Cd", "Cd", "Cd", "Cd", "Cd", "Se", "Se", "Se", "Se", "Se", "Cd", "Cd", "Cd", "Cd", "Cd", "Se", "Se", "Se", "Se", "Se", "Cd", "Cd", "Cd", "Cd", "Cd", "Se", "Se", "Se", "Se", "Se", "Ni", "Ni", "Ni", "Sb", "Sb", "Sb", "Sb", "Sb", "Sb", "Sb", "Sb", "Ni", "Ni", "Ni", "Ni", "Ni", "Ni", "Ni", "Ni", "Sb", "Sb", "Sb", "Sb", "Sb", "Sb", "Sb", "Sb", "Ni", "Ni", "Ni", "Ni", "Ni", "Ni", "Ni", "Ni", "Sb", "Sb", "Sb", "Sb"], "cartesian_positions_angstrom": [[-1.302, 2.029, -14.625], [-0.727, 8.558, -14.63], [-4.032, 6.75, -14.624], [1.968, 3.878, -14.606], [4.294, 3.613, -13.481], [2.87, 6.043, -13.478], [-1.709, 6.416, -13.47], [-6.367, 6.968, -13.46], [1.027, 1.746, -13.438], [-3.038, 8.845, -13.427], [-0.334, 4.144, -13.408], [-4.935, 4.621, -13.397], [-5.352, 9.056, -12.241], [-2.122, 10.964, -12.225], [0.596, 6.282, -12.238], [-2.632, 4.33, -12.225], [3.616, 4.846, -11.642], [-2.349, 7.594, -11.579], [-5.695, 5.838, -11.545], [0.335, 2.907, -11.548], [2.142, 3.772, -9.401], [-0.045, 7.564, -9.444], [-4.336, 7.452, -9.412], [-2.173, 3.76, -9.361], [-2.182, 11.285, -9.324], [2.198, 1.245, -8.472], [-4.363, 4.97, -8.411], [-2.201, 8.783, -8.4], [4.348, 5.025, -8.399], [-0.017, 5.052, -8.451], [2.173, 1.255, -5.757], [-4.346, 5.018, -5.757], [-2.173, 8.782, -5.757], [4.346, 5.018, -5.757], [0.0, 5.018, -5.757], [-4.346, 7.528, -4.877], [-2.173, 3.764, -4.877], [0.0, 7.528, -4.877], [0.0, 0.0, -4.877], [2.173, 3.764, -4.877], [-4.346, 7.528, -2.212], [-2.173, 3.764, -2.212], [0.0, 7.528, -2.212], [0.0, 0.0, -2.212], [2.173, 3.764, -2.212], [2.173, 1.255, -1.332], [-4.346, 5.018, -1.332], [-2.173, 8.782, -1.332], [4.346, 5.018, -1.332], [0.0, 5.018, -1.332], [2.173, 1.255, 1.332], [-4.346, 5.018, 1.332], [-2.173, 8.782, 1.332], [4.346, 5.018, 1.332], [0.0, 5.018, 1.332], [-4.346, 7.528, 2.212], [-2.173, 3.764, 2.212], [0.0, 7.528, 2.212], [0.0, 0.0, 2.212], [2.173, 3.764, 2.212], [-4.346, 7.528, 4.877], [-2.173, 3.764, 4.877], [0.0, 7.528, 4.877], [0.0, 0.0, 4.877], [2.173, 3.764, 4.877], [2.173, 1.255, 5.757], [-4.346, 5.018, 5.757], [-2.173, 8.782, 5.757], [4.346, 5.018, 5.757], [0.0, 5.018, 5.757], [2.149, 1.258, 8.421], [-4.323, 5.026, 8.414], [-2.174, 8.814, 8.429], [4.348, 5.006, 8.425], [0.005, 4.989, 8.431], [0.011, 7.527, 9.222], [-4.355, 7.538, 9.262], [2.182, 3.754, 9.324], [-0.004, 0.013, 9.352], [-2.18, 3.749, 9.316], [0.032, 7.556, 11.868], [-4.469, 7.551, 11.911], [2.32, 3.67, 11.997], [-2.162, 3.619, 11.984], [0.02, 0.139, 12.041], [0.026, 5.017, 12.666], [-2.176, 8.764, 12.674], [-4.338, 5.025, 12.832], [2.191, 1.248, 13.042], [4.352, 4.996, 13.047], [-1.674, 8.091, 14.821], [-4.851, 6.084, 14.825], [-0.194, 5.542, 14.883], [-7.077, 6.282, 15.864], [2.118, 5.597, 15.861], [-3.912, 8.1, 15.892], [-1.382, 3.57, 15.892], [1.741, 2.235, 16.719], [-0.925, 6.849, 16.864], [5.06, 4.019, 16.751], [-4.17, 4.942, 16.921], [-4.619, 9.426, 17.966], [1.375, 6.644, 18.108], [-7.824, 7.566, 17.956], [-1.894, 4.758, 18.114], [-3.21, 7.05, 18.142], [2.754, 4.264, 17.981], [0.042, 8.932, 18.133], [-0.518, 2.362, 18.002], [-5.543, 7.322, 19.166], [0.457, 4.462, 19.153], [-2.31, 9.252, 19.154], [-2.809, 2.587, 19.177], [-2.543, 5.897, 20.34], [3.426, 3.077, 20.211], [0.715, 7.777, 20.332], [0.18, 1.184, 20.217], [-2.961, 10.383, 21.394], [-3.488, 3.767, 21.431], [-6.212, 8.488, 21.394], [-0.226, 5.646, 21.432], [-1.612, 8.043, 21.414], [4.382, 5.19, 21.396], [-4.864, 6.149, 21.432], [1.124, 3.306, 21.388], [-3.921, 8.288, 22.584], [2.073, 5.418, 22.58], [-7.165, 6.366, 22.582], [-1.167, 3.52, 22.58]]}, "structure_relaxed_in_r2scan": {"lattice_angstrom": [[6.519, 3.764, 0.0], [-8.692, 7.528, 0.0], [-6.145, 1.07, 38.307]], "species": ["Sb", "Sb", "Sb", "Sb", "Ni", "Ni", "Ni", "Ni", "Ni", "Ni", "Ni", "Ni", "Sb", "Sb", "Sb", "Sb", "Se", "Se", "Se", "Se", "Cd", "Cd", "Cd", "Cd", "Cd", "Se", "Se", "Se", "Se", "Se", "Cd", "Cd", "Cd", "Cd", "Cd", "Se", "Se", "Se", "Se", "Se", "Cd", "Cd", "Cd", "Cd", "Cd", "Se", "Se", "Se", "Se", "Se", "Cd", "Cd", "Cd", "Cd", "Cd", "Se", "Se", "Se", "Se", "Se", "Cd", "Cd", "Cd", "Cd", "Cd", "Se", "Se", "Se", "Se", "Se", "Cd", "Cd", "Cd", "Cd", "Cd", "Se", "Se", "Se", "Se", "Se", "Cd", "Cd", "Cd", "Cd", "Cd", "Se", "Se", "Se", "Se", "Se", "Ni", "Ni", "Ni", "Sb", "Sb", "Sb", "Sb", "Sb", "Sb", "Sb", "Sb", "Ni", "Ni", "Ni", "Ni", "Ni", "Ni", "Ni", "Ni", "Sb", "Sb", "Sb", "Sb", "Sb", "Sb", "Sb", "Sb", "Ni", "Ni", "Ni", "Ni", "Ni", "Ni", "Ni", "Ni", "Sb", "Sb", "Sb", "Sb"], "cartesian_positions_angstrom": [[-1.298, 2.018, -14.665], [-0.742, 8.57, -14.69], [-4.023, 6.726, -14.685], [1.963, 3.88, -14.646], [4.298, 3.616, -13.518], [2.865, 6.04, -13.523], [-1.715, 6.42, -13.507], [-6.358, 6.958, -13.497], [1.034, 1.748, -13.466], [-3.04, 8.842, -13.466], [-0.347, 4.144, -13.46], [-4.936, 4.604, -13.455], [-5.348, 9.066, -12.283], [-2.104, 10.954, -12.244], [0.601, 6.256, -12.267], [-2.643, 4.342, -12.238], [3.602, 4.849, -11.666], [-2.356, 7.588, -11.593], [-5.701, 5.8, -11.573], [0.29, 2.904, -11.571], [2.12, 3.77, -9.44], [-0.079, 7.603, -9.404], [-4.334, 7.429, -9.427], [-2.157, 3.749, -9.306], [-2.168, 11.313, -9.286], [2.217, 1.255, -8.47], [-4.36, 4.96, -8.4], [-2.234, 8.808, -8.384], [4.333, 5.01, -8.389], [-0.011, 5.075, -8.447], [2.173, 1.255, -5.757], [-4.346, 5.018, -5.757], [-2.173, 8.782, -5.757], [4.346, 5.018, -5.757], [0.0, 5.018, -5.757], [-4.346, 7.528, -4.877], [-2.173, 3.764, -4.877], [0.0, 7.528, -4.877], [0.0, 0.0, -4.877], [2.173, 3.764, -4.877], [-4.346, 7.528, -2.212], [-2.173, 3.764, -2.212], [0.0, 7.528, -2.212], [0.0, 0.0, -2.212], [2.173, 3.764, -2.212], [2.173, 1.255, -1.332], [-4.346, 5.018, -1.332], [-2.173, 8.782, -1.332], [4.346, 5.018, -1.332], [0.0, 5.018, -1.332], [2.173, 1.255, 1.332], [-4.346, 5.018, 1.332], [-2.173, 8.782, 1.332], [4.346, 5.018, 1.332], [0.0, 5.018, 1.332], [-4.346, 7.528, 2.212], [-2.173, 3.764, 2.212], [0.0, 7.528, 2.212], [0.0, 0.0, 2.212], [2.173, 3.764, 2.212], [-4.346, 7.528, 4.877], [-2.173, 3.764, 4.877], [0.0, 7.528, 4.877], [0.0, 0.0, 4.877], [2.173, 3.764, 4.877], [2.173, 1.255, 5.757], [-4.346, 5.018, 5.757], [-2.173, 8.782, 5.757], [4.346, 5.018, 5.757], [0.0, 5.018, 5.757], [2.147, 1.262, 8.416], [-4.329, 5.025, 8.415], [-2.178, 8.818, 8.425], [4.348, 5.007, 8.421], [0.005, 4.994, 8.428], [0.001, 7.529, 9.24], [-4.357, 7.54, 9.257], [2.182, 3.758, 9.318], [-0.003, 0.016, 9.348], [-2.179, 3.752, 9.308], [0.018, 7.558, 11.887], [-4.479, 7.554, 11.904], [2.33, 3.683, 11.99], [-2.166, 3.628, 11.972], [0.029, 0.155, 12.035], [0.039, 5.01, 12.675], [-2.192, 8.79, 12.689], [-4.331, 5.03, 12.813], [2.192, 1.269, 13.053], [4.36, 5.004, 13.056], [-1.66, 8.064, 14.818], [-4.829, 6.048, 14.824], [-0.192, 5.544, 14.893], [-7.062, 6.281, 15.83], [2.121, 5.618, 15.832], [-3.921, 8.1, 15.837], [-1.369, 3.574, 15.874], [1.733, 2.232, 16.715], [-0.926, 6.85, 16.883], [5.078, 3.994, 16.739], [-4.169, 4.933, 16.923], [-4.61, 9.419, 17.948], [1.38, 6.629, 18.11], [-7.828, 7.554, 17.935], [-1.901, 4.744, 18.119], [-3.215, 7.062, 18.132], [2.765, 4.273, 17.941], [0.038, 8.939, 18.138], [-0.528, 2.359, 17.975], [-5.546, 7.326, 19.154], [0.457, 4.458, 19.14], [-2.309, 9.246, 19.148], [-2.81, 2.586, 19.179], [-2.55, 5.894, 20.328], [3.421, 3.082, 20.186], [0.718, 7.779, 20.322], [0.175, 1.186, 20.189], [-2.965, 10.385, 21.375], [-3.492, 3.766, 21.454], [-6.22, 8.485, 21.388], [-0.227, 5.647, 21.439], [-1.612, 8.036, 21.426], [4.38, 5.189, 21.398], [-4.861, 6.152, 21.44], [1.127, 3.303, 21.37], [-3.926, 8.293, 22.594], [2.075, 5.409, 22.597], [-7.176, 6.376, 22.596], [-1.16, 3.513, 22.594]]}}], "notes_on_the_results": {"notes": ["in cells 2 and 3 the two interfaces together are rich in the semiconductor's anions, as the search could choose among a face's endings and add atoms; a real contact with fewer to draw on could have another barrier", "the search could add or remove atoms at the chemical potentials given, as if from a reservoir, and the interface energy includes what that gained; had the two crystals been their only source, with pure elements left over, the same cells would give 1.03 J/m², or less if those elements reacted in turn", "the calculated gap is 0.2 to 0.4 eV narrower than the measured one"]}, "run_times": ["structure search with the learned potential PET-MAD, 3 runs (87 to 172 atoms): 570 to 966 s each on 16 vCPUs (AMD EPYC, Intel Xeon).", "r²SCAN relaxation in our DFT code (172 atoms): 196 s on 60 vCPUs (Intel Xeon).", "r²SCAN single point in our DFT code (172 atoms): 979 s on 60 vCPUs (Intel Xeon).", "r²SCAN relaxation in our DFT code, 2 runs (87 to 129 atoms): 77 to 199 s each on 16 vCPUs (AMD EPYC).", "r²SCAN single point in our DFT code (87 atoms): 138 s on 16 vCPUs (AMD EPYC).", "r²SCAN single point in our DFT code (129 atoms): 659 s on 60 vCPUs (Intel Xeon)."]}